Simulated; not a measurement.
{"formula": "C18H24N6NiS4", "space_group": "C2", "property": "electric field gradients and quadrupole couplings", "method": {"name": "r²SCAN+rVV10", "program": "our DFT code", "known_error": "In our tests on 74 crystals, 83 quadrupole couplings of various elements lay typically 10% from the measured ones, and within 25% four times in five, though small ones can be far off."}, "notes": ["The gradients are for atoms at rest. Vzz is the tensor's principal value of largest size. A coupling is the size of eQVzz/h, for the isotope's tabulated quadrupole moment Q (Stone, IAEA, INDC(NDS)-0833, 2021). A site's number counts its element's sites in the structure's order.", "The gradient at Ni is less sure than the known error says. In our repeats of gradients over 0.3 × 10²¹ V/m² that passed our other checks, our DFT code's and VASP's sizes differed by over a quarter at 17 of 48 sites of Ni and 12 of 44 of Ir, against 4% of all others.", "Our tests had no ²H, and no ¹⁴N in a molecule. Where water or a CH₃, NH₃ or NH₄ group turns, a measured coupling is an average, and can be far smaller."], "caution": "The crystal's structure or ground state is in some doubt; see the notes after the results.", "structure": {"cell": {"a": 16.006, "b": 4.948, "c": 14.623, "beta": 114.02}, "sites": [["N", "4c", 0.0633, 0, 0.1406], ["N", "4c", 0.1324, 0.8157, 0.1791], ["N", "4c", 0.239, 0.5794, 0.1459], ["H", "4c", 0.0015, 0.5325, 0.7884], ["H", "4c", 0.007, 0.3672, 0.3609], ["H", "4c", 0.0463, 0.392, 0.9093], ["H", "4c", 0.0908, 0.293, 0.8215], ["H", "4c", 0.0922, 0.1846, 0.5429], ["H", "4c", 0.0967, 0.8323, 0.7484], ["H", "4c", 0.1363, 0.6432, 0.6714], ["H", "4c", 0.1838, 0.5875, 0.8023], ["H", "4c", 0.2038, 0.1082, 0.699], ["H", "4c", 0.2096, 0.7987, 0.5509], ["H", "4c", 0.2116, 0.359, 0.2524], ["H", "4c", 0.24, 0.0061, 0.9059], ["Ni", "2a", 0, 0.0078, 0], ["C", "4c", 0.0285, 0.3475, 0.8307], ["C", "4c", 0.0417, 0.1302, 0.206], ["C", "4c", 0.0571, 0.2063, 0.3812], ["C", "4c", 0.0824, 0.0774, 0.3119], ["C", "4c", 0.1034, 0.1092, 0.4793], ["C", "4c", 0.1572, 0.7415, 0.7442], ["C", "4c", 0.1644, 0.9077, 0.4853], ["C", "4c", 0.1693, 0.7552, 0.1161], ["C", "4c", 0.2297, 0.9508, 0.7563], ["S", "4c", 0.1332, 0.9083, 0.9989], ["S", "4c", 0.1656, 0.8351, 0.3716]], "relaxed_in": "r²SCAN+rVV10", "starting_structure": "a measured one from the Crystallography Open Database"}, "values": {"sites": {"N1": {"Vzz_1e21_V_per_m2": 4.69, "asymmetry": 0.79, "Vzz_axis": "at 49° to its shortest bond (to C)", "isotope": "14N", "quadrupole_coupling_size_MHz": 2.32, "highest_NQR_line_MHz": 2.2}, "N2": {"Vzz_1e21_V_per_m2": 8.47, "asymmetry": 0.46, "Vzz_axis": "at 47° to its shortest bond (to C)", "isotope": "14N", "quadrupole_coupling_size_MHz": 4.19, "highest_NQR_line_MHz": 3.62}, "N3": {"Vzz_1e21_V_per_m2": -8.65, "asymmetry": 0.19, "Vzz_axis": "at 87° to the line to its nearest atom, an H", "isotope": "14N", "quadrupole_coupling_size_MHz": 4.28, "highest_NQR_line_MHz": 3.41}, "H1": {"Vzz_1e21_V_per_m2": 2.79, "asymmetry": 0.03, "isotope": "2H", "quadrupole_coupling_size_MHz": 0.193, "highest_NQR_line_MHz": 0.146}, "H2": {"Vzz_1e21_V_per_m2": 2.95, "asymmetry": 0.07, "isotope": "2H", "quadrupole_coupling_size_MHz": 0.204, "highest_NQR_line_MHz": 0.156}, "H3": {"Vzz_1e21_V_per_m2": 2.78, "asymmetry": 0.04, "isotope": "2H", "quadrupole_coupling_size_MHz": 0.192, "highest_NQR_line_MHz": 0.146}, "H4": {"Vzz_1e21_V_per_m2": 2.77, "asymmetry": 0.03, "isotope": "2H", "quadrupole_coupling_size_MHz": 0.191, "highest_NQR_line_MHz": 0.145}, "H5": {"Vzz_1e21_V_per_m2": 2.96, "asymmetry": 0.07, "isotope": "2H", "quadrupole_coupling_size_MHz": 0.205, "highest_NQR_line_MHz": 0.157}, "H6": {"Vzz_1e21_V_per_m2": 2.79, "asymmetry": 0.04, "isotope": "2H", "quadrupole_coupling_size_MHz": 0.193, "highest_NQR_line_MHz": 0.146}, "H7": {"Vzz_1e21_V_per_m2": 2.82, "asymmetry": 0.04, "isotope": "2H", "quadrupole_coupling_size_MHz": 0.195, "highest_NQR_line_MHz": 0.148}, "H8": {"Vzz_1e21_V_per_m2": 2.78, "asymmetry": 0.03, "isotope": "2H", "quadrupole_coupling_size_MHz": 0.192, "highest_NQR_line_MHz": 0.146}, "H9": {"Vzz_1e21_V_per_m2": 2.69, "asymmetry": 0.06, "isotope": "2H", "quadrupole_coupling_size_MHz": 0.186, "highest_NQR_line_MHz": 0.143}, "H10": {"Vzz_1e21_V_per_m2": 2.93, "asymmetry": 0.07, "isotope": "2H", "quadrupole_coupling_size_MHz": 0.203, "highest_NQR_line_MHz": 0.156}, "H11": {"Vzz_1e21_V_per_m2": 2.65, "asymmetry": 0.07, "isotope": "2H", "quadrupole_coupling_size_MHz": 0.183, "highest_NQR_line_MHz": 0.14}, "H12": {"Vzz_1e21_V_per_m2": 3.49, "asymmetry": 0.2, "isotope": "2H", "quadrupole_coupling_size_MHz": 0.241, "highest_NQR_line_MHz": 0.193}, "Ni": {"Vzz_1e21_V_per_m2": -16.0, "asymmetry": 0.47, "isotope": "61Ni", "quadrupole_coupling_size_MHz": 62.6, "highest_NQR_line_MHz": 32.5}, "C1": {"Vzz_1e21_V_per_m2": 1.07, "asymmetry": 0.67}, "C2": {"Vzz_1e21_V_per_m2": 2.07, "asymmetry": 0.78}, "C3": {"Vzz_1e21_V_per_m2": 2.17, "asymmetry": 0.22}, "C4": {"Vzz_1e21_V_per_m2": -1.78, "asymmetry": 0.48}, "C5": {"Vzz_1e21_V_per_m2": 2.16, "asymmetry": 0.05}, "C6": {"Vzz_1e21_V_per_m2": 0.63, "asymmetry": 0.41}, "C7": {"Vzz_1e21_V_per_m2": -2.1, "asymmetry": 0.43}, "C8": {"Vzz_1e21_V_per_m2": 2.08, "asymmetry": 0.46}, "C9": {"Vzz_1e21_V_per_m2": 3.12, "asymmetry": 0.13}, "S1": {"Vzz_1e21_V_per_m2": 19.0, "asymmetry": 0.58, "isotope": "33S", "quadrupole_coupling_size_MHz": 31.8, "highest_NQR_line_MHz": 16.8}, "S2": {"Vzz_1e21_V_per_m2": 16.3, "asymmetry": 0.38, "isotope": "33S", "quadrupole_coupling_size_MHz": 27.4, "highest_NQR_line_MHz": 14.0}}}, "ground_state": {"method": "r²SCAN+rVV10", "program": "our DFT code", "energy_above_hull_meV_per_atom": 217, "magnetic_order": "none"}, "notes_on_the_results": {"notes": ["By Löwdin's projections, N1's p orbital along the axis of Vzz holds 1.07 electrons, and the two across it 1.37 each on average; N2's p orbital along the axis of Vzz holds 1.00 electrons, and the two across it 1.44 each on average; N3's p orbital along the axis of Vzz holds 1.63 electrons, and the two across it 1.22 each on average. These counts move charge from anions to cations, so they compare only between sites with like neighbours, and to about 0.03 electron. In our tests such counts followed large changes of a gradient, but not always those of about 10%.", "The remaining notes are on the crystal's structure and ground state.", "In our tests on crystals of molecules, so narrow a gap in r²SCAN+rVV10 was typically 40 to 50% narrower than HSE06's."]}, "run_times": {"this_property": ["Our DFT code, r²SCAN+rVV10 single point with electric field gradients (53 atoms, 108 k-points): 34 s on 16 vCPUs (AMD EPYC).", "Our DFT code, r²SCAN+rVV10 single point (53 atoms, 108 k-points): 55 s on 16 vCPUs (AMD EPYC).", "Together these used 24 vCPU-minutes."]}}